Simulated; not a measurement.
{"formula": "MgSc2S3", "space_group": "P-3m1", "property": "orbital make-up of the electronic states", "method": {"name": "r²SCAN, with Löwdin's projections of the states", "program": "our DFT code", "known_error": "In our tests on 61 crystals, our DFT code and VASP agreed within 0.05 eV on a centre and 1 point on a share nine times in ten, but another choice of orbitals often changes a share by 10 to 60% of itself, and typically moves a centre by 0.1 eV, or by 0.3 for an early metal's d and 0.7 for a metal's p."}, "notes": ["Our DFT code projects the states on free atoms' orbitals, made orthogonal by Löwdin's method, and our own script averages over energy, so counts and shares are approximate.", "A shell's centre is the mean energy of the middle 80% of its filled states, over all its element's atoms, and its marks are the means around their 10% and 90% points. Its count includes its share of the bonds, so a formally empty shell has one too.", "Energies are from the Fermi level, and states are counted down to −17 eV. A shell may have gaps between its marks, so its centre is a mean and needn't be a level. Weight in a distant band can pull a mark far out, and the centre too.", "Densities of states are of both spins, and are converged to about 5%, except beside narrow peaks and in dips. Those at the Fermi level are averaged over about 0.1 eV, so beside a steep edge they take in its tail.", "The rest of the states lies in shells that aren't named, such as most elements' outer s, or in no orbital, as between the atoms. Most metals' empty p shells aren't projected on, so their neighbours' counts and shares take in part of that weight.", "The d shell of Sc is wide enough to take in part of the neighbours' states, so its weight in the filled states and at the Fermi level can be too high."], "structure": {"cell": {"a": 3.677, "c": 9.085}, "sites": [["Mg", "1a", 0, 0, 0], ["Sc", "2d", "1/3", "2/3", 0.347], ["S", "1b", 0, 0, 0.5], ["S", "2d", "1/3", "2/3", 0.8354]], "relaxed_in": "r²SCAN", "starting_structure": "a calculated one from the Open Quantum Materials Database"}, "values": {"filled_shells": {"Sc 3d": {"electrons_per_atom": 2.0, "centre_eV": null, "lower_mark_eV": null, "upper_mark_eV": -0.3}, "S 3p": {"electrons_per_atom": 5.0, "centre_eV": -5.42, "lower_mark_eV": -7.0, "upper_mark_eV": -4.0}}, "states_at_the_fermi_level_per_eV_per_atom": 0.35, "mean_states_per_eV_per_atom_in_ranges_from_the_fermi_level": {"−1.5 to 0 eV": 0.21, "−0.3 to 0 eV": 0.22, "0 to 0.3 eV": 0.38, "0 to 1.5 eV": 0.71}, "shares_at_the_fermi_level_percent": {"Sc 3d": 87, "S 3p": 4, "the rest": 9}, "states_at_the_fermi_level_per_eV_per_atom_of_its_element": {"Sc 3d": 0.92, "S 3p": 0.031}}, "ground_state": {"method": "r²SCAN", "program": "our DFT code", "energy_above_hull_meV_per_atom": 23, "magnetic_order": "none"}, "notes_on_the_results": {"notes": ["Part of Sc 3d lies far down, among the s bands, which pull its lower mark down to −10.1 eV, and can pull its centre too, which comes out at −3.61 eV, so neither is given as a value.", "Within 1.5 eV of the Fermi level the density of states, per eV and atom and averaged over about 0.1 eV, is highest (1.40) at +1.40 eV. Within 1.5 eV of the Fermi level it is lowest (0.099) at the lower end of that range."]}, "run_times": {"this_property": ["Our DFT code, r²SCAN single point with density of states (6 atoms, 484 k-points, 3,528-point k-mesh for the density of states): 9 s on 16 vCPUs (AMD EPYC)."]}}